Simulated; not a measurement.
{"formula": "La2SiO5", "space_group": "C2/c", "property": "point defect", "of": {"defect": "Fe on La's site", "site": ["La", "8f", 0.0253, 0.1383, 0.4294]}, "method": {"name": "r²SCAN supercell at one k-point, searched from several starting structures in PBEsol, corrected for its size, and set against HSE06's band edges", "program": "VASP 6.6.1, with our DFT code for the band edges and the permittivity, and pydefect 0.10.1 for the correction", "known_error": "Twenty-nine levels of Ti to Cu, nearly all in tetrahedral semiconductors, were 0.2 eV from measured ones on average, but both in gaps of over 3.5 eV were 0.8 too high; formation energies were 0.5 eV off for Schottky and Frenkel pairs, nearly all in halides, and a like calculation of neutral oxygen vacancies was 0.8 eV off."}, "notes": ["Only the nearest neighbours are listed, so longer bonds may be left out.", "The remaining notes are on the crystal's structure and ground state.", "The gap in r²SCAN is typically 20 to 30% too narrow, by our tests."], "caution": "Some of these results are doubtful; see the notes after them.", "values": {"stable_charges": null, "transition_levels": null, "formation_energy_with_fermi_level_at_valence_band_top_eV": null, "formation_energy_with_fermi_level_in_mid_gap_eV": null}, "structure": {"cell": {"a": 11.433, "b": 11.853, "c": 11.655, "beta": 98.8}, "sites": [["La", "8f", 0.0253, 0.1383, 0.4294], ["La", "8f", 0.1411, 0.3571, 0.9302], ["La", "8f", 0.1915, 0.3327, 0.2575], ["Si", "4e", 0, 0.8725, 0.25], ["Si", "8f", 0.1683, 0.4023, 0.5595], ["O", "4e", 0, 0.248, 0.25], ["O", "8f", 0.0217, 0.0514, 0.637], ["O", "8f", 0.0595, 0.3123, 0.5389], ["O", "8f", 0.1155, 0.2077, 0.7898], ["O", "8f", 0.1293, 0.4818, 0.1197], ["O", "8f", 0.1659, 0.22, 0.0767], ["O", "8f", 0.2047, 0.4439, 0.4344], ["O", "8f", 0.2159, 0.1567, 0.3661]], "relaxed_in": "r²SCAN", "starting_structure": "a calculated one from the Materials Project"}, "ground_state": {"method": "r²SCAN", "program": "our DFT code", "energy_above_hull_meV_per_atom": 76, "magnetic_order": "none"}, "notes_on_the_results": {"notes": ["Charges from +3 to −3 were calculated, in a supercell of 96 atoms whose images lie 11.4 Å apart. There, at one mean-value k-point, away from Γ, VASP relaxed 36 defect structures with PBEsol, and then, with r²SCAN, the best at each charge that the defect held. A relaxation stops, often at its first step in the second functional, once it is predicted to gain under 4 meV more in the first or 8 meV in the second, and that gain is counted. One that runs out of steps may have up to 50 meV left. The size correction (after Kumagai and Oba) uses a static permittivity of 11.6 to 15.0 by axis. Of three sites it is on the one that is lowest at a charge of −1, by 0.04 and 0.62 eV in PBEsol. Its other charges were started only there, and on another site its levels may differ.", "The band edges are HSE06's, by our DFT code, 5.6 eV apart. Aligned by the mean electrostatic potential, HSE06's valence-band top lies 0.71 eV below r²SCAN's, and its conduction-band bottom 0.34 eV above r²SCAN's, whose gap is 4.51 eV with the supercell's settings. Unless it is said below, a deep level stays put while those edges move, so its depth changes by that edge's shift.", "The defect's levels aren't settled, since at a charge of +3, +1 and −3 a run didn't finish or didn't settle.", "The study goes on without counting those runs of the defect, so none of the numbers below is settled. That leaves no calculated state at a charge of +3 and −3, though one there may be stable. It may lie far lower, so any formation energy below may be far too high, and any charge beyond those that were calculated is a guess. As the Fermi level rises through the gap, the defect's charge goes from +2 to +1, then 0, then −1, then −2. (+2/+1) lies 0.56 eV above the valence-band top and 5.01 eV below the conduction-band bottom. (+1/0) lies 1.04 eV above the valence-band top and 4.52 eV below the conduction-band bottom. (0/−1) lies 3.13 eV above the valence-band top and 2.44 eV below the conduction-band bottom. (−1/−2) lies 5.20 eV above the valence-band top and 0.37 eV below the conduction-band bottom. But one of the defect's orbitals is on the border between those that move with their band edge and those that don't, which leaves its level (+2/+1) unsettled.", "At a charge of −1, with four unpaired electrons and 93% of the atoms' spin on one Fe, it has 4 O at 2.00 to 2.10 Å, where La had 6 O at 2.38 to 2.64 Å (of which 2 O are now 3.28 to 3.86 Å away), and lies 0.8 Å off the site. At a charge of −2, with three unpaired electrons and 94% of the atoms' spin on one Fe, it has 4 O at 1.99 to 2.26 Å, where La had 6 O at 2.38 to 2.64 Å (of which 2 O are now 3.62 to 4.02 Å away), and lies 1.0 Å off the site. At a charge of 0, with five unpaired electrons and 85% of the atoms' spin on one Fe, it has 4 O at 1.87 to 2.02 Å, where La had 6 O at 2.38 to 2.64 Å (of which 2 O are now 2.97 to 3.80 Å away), and lies 0.7 Å off the site. At a charge of +1, with four unpaired electrons and 87% of the atoms' spin on one Fe, it has 5 O at 1.81 to 1.97 Å, where La had 6 O at 2.38 to 2.64 Å (of which 1 O is now 3.11 Å away), and lies 0.6 Å off the site, and one O atom has moved 1.4 Å towards the defect's site. At a charge of +2, with three unpaired electrons and 72% of the atoms' spin on one Fe, it has 5 O at 1.80 to 1.96 Å, where La had 6 O at 2.38 to 2.64 Å (of which 1 O is now 3.07 Å away), and lies 0.6 Å off the site, and one O atom has moved 1.4 Å towards the defect's site.", "Formation energy, not settled: 2.10 eV with the Fermi level in mid-gap (0.50 eV at the valence-band top and −0.70 eV at the conduction-band bottom), under the conditions of growth that favour the defect most, with chemical potentials, counted from the elements at 0 K, of 0.00 eV for Fe and −4.76 eV for La, in equilibrium with solid La₄SiO₈ (structure by analogy), solid La₂Si₂O₇ from the Materials Project and solid LaFeO₃ from the Materials Project. Where the energy is below zero, the defect would form until it had moved the Fermi level. These energies put the crystal 42 meV per atom above its competing phases of other formulas, so it is taken as level with them, which narrows the chemical potentials' range or fixes them.", "At a charge of −1 the defect can capture a hole from the valence-band top, which frees 3.13 eV. Its luminescence isn't settled, since its levels aren't, so these numbers are only for information. The atoms then move, by 4.0 amu^½ Å in mass-weighted distance, and give 1.23 eV to phonons, so the emission peaks at 1.90 eV. Of that relaxation, 0.37 eV is the correction for the cell's size, mostly for the ions' polarisation beyond it. The motion and its forces are only those within the cell. By the forces that set off that motion, the phonons' mean energy is 59 meV, and so the Huang–Rhys factor is 21. That makes the band 0.64 eV wide at half its height in the cold, and 0.70 eV at 300 K. The two states' parabolas cross 0.73 eV up, which is the classical barrier to capture without light. Any error in HSE06's gap passes into these energies.", "At a charge of +3, +2, +1, −2 and −3 at least one starting structure didn't settle, or rearranged the whole cell, and is left out. Where Fe has a partly filled d or f shell, its levels are less sure, since r²SCAN misplaces such a shell. The spin isn't settled, since with five unpaired electrons the charge of −2 lies only about 0.12 eV higher than with three. Much of the conduction-band bottom lies on La, whose 4f levels r²SCAN misplaces, so the defect's levels are less sure than usual.", "The remaining notes are on the crystal's structure and ground state.", "The crystal lies 76 meV per atom above another structure of this formula, one from the Materials Project in space group P2_1/c."]}, "run_times": {"this_property": ["Our DFT code, r²SCAN single point (48 atoms, 16 k-points): 11 s on 16 vCPUs (AMD EPYC).", "Our DFT code, HSE06 single point (48 atoms, 8 k-points): 3.7 min on 32 vCPUs (AMD EPYC).", "Our DFT code, r²SCAN single point with band energies (48 atoms, 30 k-points, bands at 4 k-points): 18 s on 16 vCPUs (AMD EPYC).", "Our DFT code, r²SCAN DFPT Γ-point phonons, permittivity and Born charges with their ground state (48 atoms, 16 k-points, further k-points of its own for the field's response): 2.8 min on 16 vCPUs (AMD EPYC).", "pydefect, finite-size charge corrections, 23 runs: 2 to 3 s each on 4 vCPUs, summing to 52 s.", "Its runs, timed or not, include those on the perfect crystal, and any on an element, but not those behind its hull of competing phases."]}}